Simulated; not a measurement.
{"formula": "Rb2CuVS4", "space_group": "Fddd", "property": "each d shell's own U and V, and the gap and moments with them", "method": {"name": "linear response for U and V in r²SCAN, starting from the crystal as relaxed in r²SCAN+rVV10", "program": "dft", "settings": {"element": "V"}, "run_in": "r²SCAN+U+V", "as_run": ["The DFT code calculated U and V by linear response in r²SCAN, without spin and with no atom moved, and repeated that until they were self-consistent."], "by_quantity": ["band gap: r²SCAN with its own U and V"], "in_general": "U, the repulsion within a d shell, and V, that with the ligands' p shells, come from their occupations' response to shifted levels, self-consistently in r²SCAN, on the ground state's structure and magnetic order. A U belongs to its functional and orbitals, here the 2+ ions'. Gaps missed measured ones by 0.4 eV on average in chlorides, bromides and chalcogenides, and 1 in oxides. MnF₂'s is over 3 eV too narrow. The DFT code calculates the states, their responses and each U and V. Our own scripts take means, gaps and orbitals' shares from its outputs, and the middle of any V that it gives only as a range.", "caveats": ["U and V are calculated, but the orbitals on which they act were chosen here partly for giving gaps nearer to some measured ones, perhaps including this crystal's."]}, "notes": ["The DFT code calculated U and V by linear response in r²SCAN, without spin and with no atom moved, and repeated that until they were self-consistent.", "The d shell is full on Cu, which gets no U, since a full shell barely responds."], "structure": {"origin_choice": 2, "cell": {"a": 5.405, "b": 13.221, "c": 23.186}, "sites": [["Rb", "16g", 0.125, 0.125, 0.4462], ["Cu", "8a", 0.125, 0.125, 0.125], ["V", "8b", 0.125, 0.125, 0.625], ["S", "32h", 0.1073, 0.2801, 0.9286]], "relaxed_in": "r²SCAN+rVV10", "starting_structure": "a measured one from the Crystallography Open Database"}, "values": {"mean_U_by_linear_response_in_r²SCAN_in_eV": 5.58, "mean_V_to_the_ligands_by_linear_response_in_r²SCAN_in_eV": 0.6, "band_gap_by_r²SCAN+U+V_in_eV": 1.94, "band_gap_by_r²SCAN+U_with_its_own_U_and_no_V_in_eV": 1.69, "largest_moment_of_an_atom_by_r²SCAN+U+V_in_μB": 0}, "notes_on_the_results": {"notes": ["U: V 5.58 eV. V: V–S 0.60 eV at 2.17 Å.", "Raising the d levels of one V atom drives electrons out of its shell at 0.758 per eV with the potential held, and at 0.147 once the other electrons have responded. U is roughly the difference of those two rates' reciprocals.", "Occupations of the natural d orbitals, out of 1: V, 3.44 electrons, 0.45, 0.42 × 2, 0.23, 0.20 of each spin.", "Band gap: U and V give 1.94 eV, the same U alone gives 1.69 eV, and plain r²SCAN gives 1.46 eV.", "Within 0.3 eV of the k-mesh's band edges, the valence band is 61% S p and 34% Cu d, and the conduction band 57% V d and 26% S p. Here d is counted on the 2+ ions' orbitals."]}, "run_times": {"this_calculation": ["r²SCAN+U+V self-consistent Hubbard parameters by DFPT with ground states and bands (16 atoms, 5 k-points, 5-point q-mesh): 2.9 min on 16 vCPUs (AMD EPYC)."]}}